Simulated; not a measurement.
{"formula": "NaAg2PtBr8", "space_group": "P2/m", "property": "optical response and colour of a metal", "method": {"name": "r²SCAN+rVV10", "program": "dft", "known_error": "In our tests on 21 metals, its reflectance near 633 nm missed the measured one by 4 percentage points in the median, but by 19 to 28 in copper, TiN and AuAl₂, and in an earlier test by 38 in VN."}, "notes": ["The spectrum is that of independent particles, without local fields or spin–orbit coupling. The free electrons' damping isn't calculated, but taken as 0.1 eV. The transitions between bands are smeared by 0.1 eV, and their lifetimes, which would smooth peaks and dips, are left out.", "A reflectance is a flat surface's at normal incidence, and the colour is that of its mirror reflection in daylight. They and ε are means over polarisations. The film is free-standing and has that mean ε, and the sunlight is AM1.5G. The sphere is far smaller than the wavelength, and a value for a range is a mean over photon energy.", "Local fields would change ε most for light polarised perpendicular to its layers.", "The lowest plasmon is taken as the first energy at which ε₁ rises through zero with an ε₂ under 2, or under 5 if that zero is sharp. The strongest peak of energy loss can lie far higher."], "caution": "The crystal's structure or ground state is in some doubt; see the notes after the results.", "structure": {"cell": {"a": 6.798, "b": 7.989, "c": 6.463, "beta": 113.44}, "sites": [["Na", "1a", 0, 0, 0], ["Ag", "2j", 0.5, 0.2274, 0], ["Pt", "1b", 0, 0.5, 0], ["Br", "2m", 0.2469, 0, 0.7183], ["Br", "2n", 0.2258, 0.5, 0.7784], ["Br", "4o", 0.2355, 0.2847, 0.2579]], "relaxed_in": "r²SCAN+rVV10", "starting_structure": "a calculated one from the Alexandria database"}, "values": {"unscreened_plasma_energy_of_free_electrons_eV": 1.34, "least_unscreened_plasma_energy_over_polarisations_eV": 0.46, "polarisation_of_plasmon_and_onset": "in the direction in which the crystal conducts best", "lowest_plasmon_eV": 1.01, "interband_onset_eV": null, "width_of_clear_window_above_plasmon_eV": 0.0, "reflectance_percent": {"450 nm": 19, "550 nm": 20, "633 nm": 18, "650 nm": 19}, "permittivity_at_633_nm": {"ε1": 5.0, "ε2": 2.7}, "interband_ε2": {"0.5 eV": 7.6, "0.75 eV": 1.5, "1 eV": 0.9, "1.25 eV": 1.3, "1.5 eV": 1.9, "2 eV": 2.5, "3 eV": 2.7, "5 eV": 2.9}, "colour_CIELAB": {"L*": 51, "a*": -6, "b*": 1, "C*": 6}, "sunlight_absorbed_by_an_opaque_piece_percent": 80, "daylight_through_a_10_nm_film_percent": 71, "width_of_hyperbolic_range_eV": 0.36, "absorption_of_a_small_sphere_in_water_um2_per_um3": {"400 to 700 nm": 11, "700 to 1350 nm": 4.4}, "mean_interband_ε2_from_800_to_2500_nm": 2.0}, "ground_state": {"method": "r²SCAN+rVV10", "program": "dft", "energy_above_hull_meV_per_atom": 21, "magnetic_order": "none"}, "notes_on_the_results": {"notes": ["The free electrons' plasma energy is 1.34 eV (2.1 at 54° from a, 0.8 along b and 0.5 at 30° from c). The plasmon is given for light polarised in the direction in which the crystal conducts best. With the transitions between bands, the lowest plasmon lies at 1.01 eV, where that polarisation's ε₁ rises through zero and ε₂, with the free electrons' part, is 1.5.", "Up to 8 eV, the mean ε₂ of the transitions between bands has local peaks of 4.0 at 2.5 eV and 3.7 at 5.4 eV. For light polarised in the direction in which the crystal conducts best, the ε₂ of the transitions between bands is already over 1 at 0.3 eV, the lowest energy that is looked at, so no onset is given. It is over 1 at the plasmon, so no clear window, in which it would stay under 1, opens there.", "At 633 nm, depending on the polarisation, the reflectance runs from 16 to 20%, a contrast of 4 points.", "Between 0.5 and 5 eV, a small sphere of it in water absorbs with its most prominent peak at 0.87 eV, where its cross-section for each volume is 17 μm² per μm³ and ε is −3.2 + 1.9i for the polarisation that absorbs most. By 5 eV that cross-section has risen further, to 26. The sphere's plasmon needs ε₁ near −3.5 and a small ε₂.", "From 0.57 eV to 0.93 eV the crystal is hyperbolic: ε₁ is negative for one polarisation and positive for another, and in both larger in size than ε₂. The loss matters least at 0.76 eV, where ε is −7.1 + 3.1i at 52° from a and 4.2 + 0.93i at 28° from c. Its lower end is set by the negative ε₁, and just beyond it ε is −14 + 14i at 47° from a. Its upper end is set by the negative ε₁, and just beyond it ε is −1.4 + 1.5i at 51° from a.", "The remaining notes are on the crystal's structure and ground state.", "The ground state's Fermi level lies about 0.3 eV below a gap of about 0.8 eV, with 1 hole between them for every 12 atoms.", "In our runs, under 1% of the halogen-rich crystals that began from a measured structure were metals without moments. So the real crystal may distort, split its valences or take moments, and have a gap, though HSE06 seldom opened one in such a metal's own structure."]}, "run_times": {"this_property": ["r²SCAN+rVV10 single point with independent-particle optics (12 atoms, 192 k-points, 96-point k-mesh for the optics, 155 bands, k·p interpolation between the k-points): 2.7 min on 16 vCPUs (Intel Xeon)."]}}